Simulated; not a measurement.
{"formula": "Li2SrAg2Sb2", "space_group": "R-3m", "property": "electric field gradients and quadrupole couplings", "method": {"name": "r²SCAN", "program": "dft", "known_error": "In our tests on 74 crystals, 83 quadrupole couplings of various elements lay typically 10% from the measured ones, and within 25% four times in five, though small ones can be far off."}, "notes": ["The gradients are for atoms at rest. Vzz is the tensor's principal value of largest size. A coupling is the size of eQVzz/h, for the isotope's tabulated quadrupole moment Q (Stone, IAEA, INDC(NDS)-0833, 2021).", "Spin–orbit coupling is left out, which can move the gradients at and beside Sb. In our tests it moved some heavy elements' by next to nothing, and Bi's in Bi₂Se₃ by over half."], "caution": "Some of these results are doubtful; see the notes after them.", "values": {"sites": {"Li": {"Vzz_1e21_V_per_m2": 0.0}, "Sr": {"Vzz_1e21_V_per_m2": 0.12, "asymmetry": 0.0, "isotope": "87Sr", "quadrupole_coupling_size_MHz": 0.898, "highest_NQR_line_MHz": 0.15}, "Ag": {"Vzz_1e21_V_per_m2": 13.8, "asymmetry": 0.0}, "Sb": {"Vzz_1e21_V_per_m2": -8.91, "asymmetry": 0.0, "Vzz_axis": "along c (towards a neighbouring Li)", "isotope": "121Sb", "quadrupole_coupling_size_MHz": 117, "highest_NQR_line_MHz": 35.1}}}, "structure": {"cell": {"a": 4.721, "c": 25.264}, "sites": [["Li", "6c", 0, 0, 0.1381], ["Sr", "3a", 0, 0, 0], ["Ag", "6c", 0, 0, 0.4358], ["Sb", "6c", 0, 0, 0.2498]], "relaxed_in": "r²SCAN", "starting_structure": "a calculated one, made by putting other elements into a structure from the Materials Project or the Crystallography Open Database and relaxing it with the learned potential PET-OMat"}, "ground_state": {"method": "r²SCAN", "program": "dft", "energy_above_hull_meV_per_atom": 0, "magnetic_order": "none"}, "notes_on_the_results": {"notes": ["By Löwdin's projections, Sb's p orbital along the axis of Vzz holds 1.51 electrons, and the two across it 1.41 each on average. These counts move charge from anions to cations, so they compare only between sites with like neighbours, and to about 0.03 electron. In our tests an imbalance of under 0.2 electron followed the gradient poorly.", "At Li, Vzz is under 0.005 in size, and is counted as zero.", "At Sr and Ag, a coarser mesh of k-points may change the gradient by up to a quarter, or by 0.04 × 10²¹ V/m² where it is small.", "The remaining notes are on the crystal's structure and ground state.", "The ground state's bands, in r²SCAN, touch or overlap only slightly, and that functional can close a real gap."]}, "run_times": {"this_property": ["r²SCAN single point with electric field gradients (7 atoms, 2,916 k-points): 17 s on 16 vCPUs (Intel Xeon).", "r²SCAN single point with electric field gradients (7 atoms, 1,323 k-points): 23 s on 4 vCPUs (Intel Xeon).", "r²SCAN single point (7 atoms, 578 k-points): 24 s on 4 vCPUs (Intel Xeon).", "Together these used 7.7 vCPU-minutes."]}}